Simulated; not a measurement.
{"formula": "Ge3O4", "space_group": "P4_2/mbc", "property": "refractive index and optical absorption", "method": {"name": "r²SCAN by independent particles, moved to HSE06's gap, without excitons, local fields, phonons or spin–orbit coupling", "program": "dft", "known_error": "In our tests on 54 crystals with direct gaps over 1.2 eV, it missed the refractive index measured below the gap by 3% on average, while Abbe numbers were about a quarter too high, and absorption near the edge was often only half the measured."}, "notes": ["The onsets share the error of HSE06's gap. In our tests on 31 oxides and halides of Zn, Cd, Ga, In, Ge, Sn or Sb, HSE06's gap was nearly always narrower than the measured one, by 0.55 eV on average.", "The remaining notes are on the crystal's structure and ground state.", "The gap in r²SCAN is typically 20 to 30% too narrow, by our tests."], "caution": "The crystal's structure or ground state is in some doubt; see the notes after the results.", "structure": {"cell": {"a": 8.042, "c": 5.641}, "sites": [["Ge", "4d", 0, 0.5, 0.25], ["Ge", "8h", 0.1479, 0.1674, 0], ["O", "8g", 0.3318, 0.8318, 0.25], ["O", "8h", 0.1023, 0.6203, 0]], "relaxed_in": "r²SCAN", "starting_structure": "a guess, made by putting other elements into another crystal's structure, and relaxing or resizing it with learned potentials"}, "values": {"refractive_index_at_long_wavelengths": 2.14, "electronic_permittivity": 4.58, "refractive_index_at_589_nm": 2.23, "refractive_index_at_589_nm_by_polarisation": {"across c": 2.21, "along c": 2.27}, "birefringence_at_long_wavelengths": 0.052, "birefringence_at_589_nm": 0.065, "abbe_number": 17, "onset_of_direct_absorption_at_1_per_μm_eV": 3.24, "onset_above_band_gap_eV": 0.06, "onset_of_direct_absorption_at_10_per_μm_eV": 3.71, "direct_absorption_at_589_nm_per_μm": 0, "efficiency_of_an_ideal_solar_cell_0.5_μm_thick_by_direct_absorption_percent": 2.4}, "ground_state": {"method": "r²SCAN", "program": "dft", "energy_above_hull_meV_per_atom": 100, "magnetic_order": "none"}, "notes_on_the_results": {"notes": ["Every transition is moved up by 0.65 eV, which makes the least direct gap 3.21 eV, as in HSE06. The band gap in HSE06 is 3.18 eV, and without phonons nothing is absorbed between the two.", "The transition across r²SCAN's least direct gap, at Γ, is allowed: its Kane energy 2|p|²/m is 2.67 eV, as a mean over polarisations (4.0 across c and 0.00 along c). That is summed over the 2 transitions within about 0.03 eV of the lowest.", "Some polarisation reaches 1 per μm at 3.23 eV, and at 3.45 eV all of them do, a spread of 0.22 eV. By axis, it is first reached at 3.23 eV across c and 3.45 eV along c.", "Up to 10 eV, the mean ε₂, smoothed, has peaks of 1.7 at 3.9 eV, 5.1 at 6.2 eV and 4.6 at 8.4 eV.", "Sunlight (AM1.5G) offers 1.1 mA/cm² above the band gap of 3.18 eV, of which a film 500 nm thick on a mirror, with no reflection at its front, absorbs 0.9. With only the radiative loss of a perfect absorber with that gap, a film's efficiency would be 2.4%.", "The remaining notes are on the crystal's structure and ground state.", "Learned potentials relaxed some other structures of this formula and put them higher, and DFT didn't calculate them, so one may still be lower."]}, "run_times": {"this_property": ["HSE06 single point with band energies (28 atoms, 36 k-points, bands at 1 k-point): 38 s on 16 vCPUs (AMD EPYC).", "r²SCAN single point with independent-particle optics, 2 runs (28 atoms, 48 k-points): 17 s (1 k-point for the optics, 43 empty bands) and 7.4 min (80 empty bands) on 4 vCPUs (AMD EPYC).", "Together these used 41 vCPU-minutes."]}}